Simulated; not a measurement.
{"formula": "Sc2IrPdIn4", "space_group": "Amm2", "property": "electric field gradients and quadrupole couplings", "method": {"name": "r²SCAN", "program": "our DFT code", "known_error": "These runs use's own PAW data, which differ from the ground state's."}, "notes": ["The gradients are for atoms at rest. Vzz is the tensor's principal value of largest size. A coupling is the size of eQVzz/h, for the isotope's tabulated quadrupole moment Q (Stone, IAEA, INDC(NDS)-0833, 2021). A site's number counts its element's sites in the structure's order.", "Spin–orbit coupling is left out, which can move the gradients at and beside Ir and In. In our tests it moved some heavy elements' by next to nothing, and Bi's in Bi₂Se₃ by over half."], "caution": "Some of these results are doubtful; see the notes after them.", "values": {"sites": {"Sc1": {"Vzz_1e21_V_per_m2": 5.26, "asymmetry": 0.69, "isotope": "45Sc", "quadrupole_coupling_size_MHz": 28.0, "highest_NQR_line_MHz": 5.7}, "Sc2": {"Vzz_1e21_V_per_m2": 3.82, "asymmetry": 0.64, "isotope": "45Sc", "quadrupole_coupling_size_MHz": 20.3, "highest_NQR_line_MHz": 4.16}, "Ir": {"Vzz_1e21_V_per_m2": 7.53, "asymmetry": 0.0, "Vzz_axis": "along a", "isotope": "191Ir", "quadrupole_coupling_size_MHz": 149, "highest_NQR_line_MHz": 74.3}, "Pd": {"Vzz_1e21_V_per_m2": 2.14, "asymmetry": 0.06, "isotope": "105Pd", "quadrupole_coupling_size_MHz": 34.2, "highest_NQR_line_MHz": 10.3}, "In1": {"Vzz_1e21_V_per_m2": 10.1, "asymmetry": 0.0, "isotope": "115In", "quadrupole_coupling_size_MHz": 188, "highest_NQR_line_MHz": 31.3}, "In2": {"Vzz_1e21_V_per_m2": 6.81, "asymmetry": 0.95, "isotope": "115In", "quadrupole_coupling_size_MHz": 127, "highest_NQR_line_MHz": 19.5}}}, "structure": {"cell": {"a": 7.748, "b": 4.206, "c": 10.058}, "sites": [["Sc", "2a", 0, 0, 0], ["Sc", "2b", 0.5, 0, 0.1462], ["Ir", "2a", 0, 0, 0.3001], ["Pd", "2b", 0.5, 0, 0.8591], ["In", "4c", 0.201, 0, 0.7153], ["In", "4c", 0.2996, 0, 0.4398]], "relaxed_in": "r²SCAN", "starting_structure": "a calculated one from the Open Quantum Materials Database"}, "ground_state": {"method": "r²SCAN", "program": "our DFT code", "energy_above_hull_meV_per_atom": 58, "magnetic_order": "none"}, "notes_on_the_results": {"notes": ["By Löwdin's projections in our DFT code, Ir's d orbitals hold 8.22 electrons, and dxy + dx²−y² − (dxz + dyz)/2 − dz² is +0.07, with z along the axis of Vzz. These counts move charge from anions to cations, so they compare only between sites with like neighbours, and to about 0.03 electron. A positive imbalance makes Vzz more positive, but uneven p orbitals, which aren't counted, often outweigh it.", "The gradient at Pd is what is left of large parts that cancel. In our repeats of gradients over 0.3 × 10²¹ V/m² that passed our other checks, our DFT code's and VASP's sizes differed by over a quarter at 3 of 36 sites of Pd.", "The gradient at Ir is less sure than the known error says.", "At Sc1, Sc2, Pd, In1 and In2, a coarser mesh of k-points may change the gradient by up to a quarter, or by 0.04 × 10²¹ V/m² where it is small.", "Where the asymmetry is near 1, Vzz's sign and axis say little."]}, "run_times": {"this_property": ["Our DFT code, r²SCAN single point with electric field gradients (8 atoms, 2,520 k-points): 4.3 min on 4 vCPUs (Intel Xeon).", "Our DFT code, r²SCAN single point with electric field gradients on a coarser k-mesh as a check (8 atoms, 1,344 k-points): 97 s on 4 vCPUs (Intel Xeon).", "Our DFT code, r²SCAN single point (8 atoms, 540 k-points): 84 s on 4 vCPUs (Intel Xeon).", "Together these used 29 vCPU-minutes."]}}